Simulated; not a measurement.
{"formula": "ScPdSn2", "space_group": "I4/mmm", "property": "optical response and colour of a metal", "method": {"name": "r²SCAN", "program": "dft", "known_error": "In our tests on 21 metals, its reflectance near 633 nm missed the measured one by 4 percentage points in the median, but by 19 to 28 in copper, TiN and AuAl₂, and in an earlier test by 38 in VN."}, "notes": ["The spectrum is that of independent particles, without local fields or spin–orbit coupling. The free electrons' damping isn't calculated, but taken as 0.1 eV. The transitions between bands are smeared by 0.1 eV, and their lifetimes, which would smooth peaks and dips, are left out.", "A reflectance is a flat surface's at normal incidence, and the colour is that of its mirror reflection in daylight. They and ε are means over polarisations. The film is free-standing and has that mean ε, and the sunlight is AM1.5G. The sphere is far smaller than the wavelength, and a value for a range is a mean over photon energy.", "The lowest plasmon is taken as the first energy at which ε₁ rises through zero with an ε₂ under 2, or under 5 if that zero is sharp. The strongest peak of energy loss can lie far higher. Over 8 eV ε₁ often grazes zero, so the plasmon can be many eV wide, and another zero could have counted. Its energy hasn't been tested against measurement.", "The remaining notes are on the crystal's structure and ground state.", "r²SCAN puts grey tin, the reference for Sn, about 0.1 eV per atom too far below white tin, the metal (against the real difference in Mehl et al., arXiv:2010.07168). So a metal's formation energy can be about 0.1 eV too high for each Sn atom, as our fit to measured intermetallics also finds, with a wide scatter. That changes its energy above the hull only where elemental Sn is a competing phase."], "structure": {"cell": {"a": 4.506, "c": 16.38}, "sites": [["Sc", "4e", 0, 0, 0.1299], ["Pd", "4d", 0, 0.5, 0.25], ["Sn", "4c", 0, 0.5, 0], ["Sn", "4e", 0, 0, 0.3448]], "relaxed_in": "r²SCAN", "starting_structure": "a calculated one from the Alexandria database"}, "values": {"unscreened_plasma_energy_of_free_electrons_eV": 5.0, "least_unscreened_plasma_energy_over_polarisations_eV": 4.18, "polarisation_of_plasmon_and_onset": "across c", "lowest_plasmon_eV": 13.77, "interband_onset_eV": null, "reflectance_percent": {"450 nm": 59, "550 nm": 64, "633 nm": 69, "650 nm": 69}, "permittivity_at_633_nm": {"ε1": -13, "ε2": 24}, "interband_ε2": {"0.5 eV": 55, "0.75 eV": 57, "1 eV": 60, "1.25 eV": 41, "1.5 eV": 36, "2 eV": 23, "3 eV": 15, "5 eV": 7.1}, "plasmonic_quality_−ε1/ε2_at_633_nm": 0.54, "colour_CIELAB": {"L*": 84, "a*": 3, "b*": 4, "C*": 5}, "sunlight_absorbed_by_an_opaque_piece_percent": 32, "daylight_through_a_10_nm_film_percent": 21, "width_of_hyperbolic_range_eV": 0.0, "absorption_of_a_small_sphere_in_water_um2_per_um3": {"400 to 700 nm": 14, "700 to 1350 nm": 3.4}, "mean_interband_ε2_from_800_to_2500_nm": 49}, "ground_state": {"method": "r²SCAN", "program": "dft", "energy_above_hull_meV_per_atom": 91, "magnetic_order": "none"}, "notes_on_the_results": {"notes": ["The free electrons' plasma energy is 5.00 eV (5.4 across c and 4.2 along c). The plasmon is given for light polarised across c, where the crystal conducts best. With the transitions between bands, the lowest plasmon lies at 13.77 eV, where that polarisation's ε₁ rises through zero and ε₂, with the free electrons' part, is 0.68.", "For light polarised across c, the ε₂ of the transitions between bands is already over 1 at 0.3 eV, the lowest energy that is looked at, so no onset is given. A clear window, in which it stays under 1 just above the plasmon, is looked for only where the plasmon lies under 5 eV.", "At 633 nm, depending on the polarisation, it reflects 68% across c and 71% along c, a contrast of 3 points.", "The absorption of a small sphere of it in water has no strong, clear peak between 0.5 and 5 eV, but rises to 76 μm² per μm³ by 5 eV. The sphere's plasmon needs ε₁ near −3.5 and a small ε₂.", "From 0.54 eV to 0.86 eV, ε₁ is negative for one polarisation and positive for another. But to count as hyperbolic it has to be larger in size than ε₂ in both, and no such range is 0.05 eV wide. Within that stretch it comes nearest at 0.64 eV, where ε is −50 + 45i across c and 25 + 90i along c."]}, "run_times": {"this_property": ["r²SCAN single point with independent-particle optics (8 atoms, 400 k-points, 200-point k-mesh for the optics, 127 bands, k·p interpolation between the k-points): 76 s on 4 vCPUs (AMD EPYC)."]}}